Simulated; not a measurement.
{"formula": "CoGa2O4", "space_group": "P4_122", "property": "relaxed structure and formation energy", "method": {"name": "r²SCAN+U (U = 2.3 eV on Co)", "program": "dft", "known_error": "On oxides and halides with a U in our tests, it missed measured formation enthalpies by 0.03 eV per atom and volumes by 1% on average. Its competing phases and elements may have used any of our builds. Put on one zero, their energies agreed within 0.13 meV per atom in nine of ten, but about one magnetic run in fifty ended in another state."}, "notes": ["A learned potential took the relaxation's first steps, and DFT finished it. No distortion of lower symmetry was looked for, except any that an order of spins or orbitals brings, so the crystal may be unstable against one.", "The hull is built from a list of measured and predicted phases of these elements, in the same method. Most of those were relaxed by a learned potential and then loosely by DFT, which in a few left the potential's cell as it was.", "The energies of the metals with a U, and of O₂, F₂ and Cl₂, each have a shift that is fitted to measured formation enthalpies.", "A label such as Ga1 counts that element's sites, in the structure's order.", "The formation energy is relative to Co's fitted energy, α-Ga and O₂'s fitted energy.", "Its gap is called direct or indirect in the zone of the magnetic cell, which is twice as large as the crystal's primitive cell and folds its bands.", "In our tests on oxides, the gap in r²SCAN with a U missed measured ones by 0.5 eV on average, and was about as often too wide as too narrow.", "r²SCAN+U can choose the wrong magnetic order, or give one to a crystal that really has none."], "caution": "Some of these results are doubtful; see the notes after them.", "structure": {"cell": {"a": 5.898, "c": 8.257}, "sites": [["Co", "4a", 0, 0.2418, 0], ["Ga", "4b", 0.5, 0.2431, 0], ["Ga", "4c", 0.2567, 0.2567, 0.375], ["O", "8d", 0.0084, 0.2631, 0.748], ["O", "8d", 0.2619, 0.4858, 0.9895]], "relaxed_in": "r²SCAN+U (U = 2.3 eV on Co)", "before_relaxation": {"source": "a calculated one from the Open Quantum Materials Database", "space_group": "P4_122", "cell": {"a": 5.911, "c": 8.29}, "sites": [["Co", "4a", 0, 0.2417, 0], ["Ga", "4b", 0.5, 0.2427, 0], ["Ga", "4c", 0.2562, 0.2562, 0.375], ["O", "8d", 0.0077, 0.2616, 0.7498], ["O", "8d", 0.2604, 0.4853, 0.99]]}}, "values": {"formation_energy_eV_per_atom": -1.942, "energy_above_hull_meV_per_atom": 14, "band_gap_eV": 2.07, "gap_is_direct": true, "least_direct_gap_eV": 2.07, "density_g_per_cm3": 6.07, "volume_Å3_per_atom": 10.26, "magnetic_order": "antiferromagnetic", "kind_of_order_is_decided_in_this_method": true, "net_moment_μB_per_formula_unit": 0.0, "dimensions_of_bonding": 3, "is_polar": false, "nearest_neighbours_Å": {"Ga–O": 1.86, "Co–O": 2.07}, "neighbours": {"Co": "6 O (2 at 2.07, 2 at 2.09 and 2 at 2.11 Å) [CoO₆ octahedron, angles 84 to 97°]", "Ga1": "6 O (2 at 1.97, 2 at 1.98 and 2 at 2.01 Å) [GaO₆ octahedron, angles 84 to 93°]", "Ga2": "4 O (2 at 1.86 and 2 at 1.89 Å) [GaO₄ tetrahedron]", "O1": "2 Ga at 1.86 and 1.97 Å and 2 Co at 2.07 and 2.09 Å", "O2": "3 Ga (1 at 1.89, 1 at 1.98 and 1 at 2.01 Å) and 1 Co at 2.11 Å"}, "shortest_distances_of_other_pairs_Å": {"Co–Co": 2.89, "Co–Ga": 2.94, "Ga–Ga": 2.98}, "lowest_mixture_of_other_formulas": [{"formula": "Ga2O3", "space_group": "C2/m", "share_of_atoms": 0.714, "formation_energy_eV_per_atom": -2.176, "structure_is_from": "the Materials Project"}, {"formula": "CoO", "space_group": "P6_3mc", "share_of_atoms": 0.286, "formation_energy_eV_per_atom": -1.233, "structure_is_from": "the Materials Project"}], "energy_above_that_mixture_meV_per_atom": -35}, "measured": ["Measured on CoGa2O4 (spinel, Fd-3m): band gap 3.55 eV.", "Measured on CoGa2O4 (spinel, Fd-3m): optical gap 3.55 eV (single crystal, pseudo-direct, optical absorption).", "Measured on CoGa2O4 (Fd-3m): optical gap 3.55 eV (single crystal, melt-grown bulk, ellipsometry)."], "notes_on_the_results": {"notes": ["Through its 6 O, Co shares edges with 2 Co and 4 Ga, and corners with 6 Ga. Through its 6 O, Ga1 shares edges with 4 Co and 2 Ga, and corners with 6 Ga (Ga–O–Ga 124 to 128°). Through its 4 O, Ga2 shares corners with 6 Co and 6 Ga (Ga–O–Ga 124 to 128°).", "The crystal lies 14 meV per atom above another structure of this formula, one from the Materials Project in space group Fd-3m. That structure has a formation energy of −1.956 eV per atom and 10.4 Å³ per atom, and is listed with 14 atoms in its primitive cell. On its own mesh of k-points, that structure's gap is 2.7 eV in r²SCAN+U (a full calculation may find another magnetic order, and a gap that differs by about 1 eV).", "The CoO in the mixture lies 4 meV per atom below its usual form, which is in space group Fm-3m (COD 1533087).", "Occupations of the d shells' natural orbitals, out of 1 for each spin, with U = 2.3 eV on Co: Co, majority 1.00 × 3, 0.99 × 2 and minority 0.99 × 2, 0.13, 0.12, 0.04.", "The electrons with a U may settle in several states, and this is the lowest that a search found in this cell. The orbitals with a U have less symmetry than the starting structure, and the atoms were free to follow."]}, "run_times": {"relaxation_and_ground_state": ["The learned potential PET-OMat, first guess at the structure, which DFT may not use (28 atoms): 11 s on 4 vCPUs (AMD EPYC).", "r²SCAN+U single point, 7 runs (28 atoms): from 14 s (36 k-points, light settings) to 33 s (36 k-points, spin-polarised, light settings) on 4 vCPUs (AMD EPYC), summing to 3.0 min.", "r²SCAN+U single point, 12 runs (spin-polarised): from 14 s (56 atoms, 16 k-points, light settings) to 10 min (56 atoms, 96 k-points) on 16 vCPUs (AMD EPYC), summing to 18 min.", "r²SCAN+U search for the lowest filling of the orbitals, 2 runs (spin-polarised, light settings): 3.6 min (28 atoms, 8 k-points) and 12 min (56 atoms, 4 k-points) on 4 vCPUs (AMD EPYC).", "r²SCAN+U relaxation, 2 runs (spin-polarised): 20 s (28 atoms, 36 k-points, 5 steps) and 6.2 min (56 atoms, 96 k-points, 4 steps) on 16 vCPUs (AMD EPYC).", "r²SCAN+U single point with band energies, 2 runs (56 atoms, 96 k-points, spin-polarised): 58 s (bands at 4 k-points) and 1.9 min (bands at 42 k-points) on 16 vCPUs (AMD EPYC).", "Together these used 8.5 vCPU-hours."]}}